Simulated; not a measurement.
{"material": "amorphous Zr₅₄La₂₆Al₂₀ oxide", "family": "optical oxide films and glasses", "design": {"base": "Zr", "second": "Al", "second_percent": 20, "third": "La", "third_percent": 26, "fourth": null, "fourth_percent": 0}, "nominal_atomic_percent": {"Al": 7.22, "La": 9.39, "O": 63.9, "Zr": 19.49}, "method": "One cell of this glass, which learned potentials quenched from the melt and DFT then relaxed. One cell's values scatter about the glass's. Springs kept the hot anions from pairing. So fast a quench leaves more disorder than a real glass has, and the composition may really crystallise or unmix. VASP then calculated the cells in r²SCAN+rVV10 at one k-point, without spin. A cell counts as relaxed if no force is over 0.15 eV/Å. A learned potential proposes how the ions follow a strain or a field, and directions in which it slides are pinned. That can leave one cell's modulus a fifth too high. The moduli are Voigt's averages, an upper bound. Neighbours are counted within 1.32 times the cation's usual distance to its three nearest anions, and their means are over the cations. The mean bond length averages each kind of bond's median. The formation energy is from the elements' crystals and molecules, whose runs had their own cutoff and k-meshes, with no correction. The electrons' responses are plain r²SCAN's. The spectrum is of independent electrons on a finer mesh, with the empty bands raised by HSE06's shift. Tauc's line is fitted where α is 30,000 to 200,000 per cm, and no gap is given where it ends well below the cells' lowest transitions. The index is at 633 nm, from ε∞ in a finite field, with that spectrum's dispersion.", "check_against_measurements": {"summary": "Against measurements on dense films and bulk glasses of oxides and oxynitrides, this method's mean error, and its root-mean-square error in a change, were: density 1% low and 5% (45 cases); Young's modulus 18% low and 21% (29 cases); index 1% high and 3% (34 cases); dielectric constant κ 3% low and 37% (76 cases); Tauc gap 13% low and 23% (31 cases, and 1 with no value). Over amorphous materials of all sorts, they were 1% high and 2% for 50 bond lengths, and 1% high and 13% for 53 coordination numbers. No formation energy or thermal conductivity was compared.", "properties": {"density": {"bar": "met", "least_change_taken_as_resolved": "12%"}, "Young's modulus": {"bar": "missed, with an error in a change of 21% (23% among films), against a bar of 11% and 64% for predicting no change", "least_change_taken_as_resolved": "26%"}, "refractive index": {"bar": "missed, with an error in a change of 4.1% among films, against a bar of 3.5% and 19% for predicting no change", "least_change_taken_as_resolved": "7%"}, "dielectric constant κ": {"bar": "missed, with an error in a change of 37% (45% among films), against a bar of 15% and 90% for predicting no change", "least_change_taken_as_resolved": "57%"}, "Tauc gap": {"bar": "missed, with an error in a change of 23%, against a bar of 9% and 39% for predicting no change", "least_change_taken_as_resolved": "26%"}, "mean bond length": {"bar": "missed, with an error in a change of 2.7% among films, against a bar of 2% and 22% for predicting no change", "least_change_taken_as_resolved": "4%"}, "mean coordination number": {"bar": "missed, with an error in a change of 13% (15% among films), against a bar of 10% and 69% for predicting no change", "least_change_taken_as_resolved": "17%"}}}, "known_limit": "In the comparison with measurements, five of nine films with much La or Zr had a calculated κ of 1.6 to 1.8 times the measured one, though two of LaLuO₃ had a third too little. So a rise in κ that comes from adding either may not be real.", "atoms_in_the_cell": {"Al": 7, "La": 9, "O": 62, "Zr": 19}, "density_g_per_cm3": 5.223, "youngs_modulus_gpa": 117.036, "mean_coordination": 5.914, "mean_bond_length_angstrom": 2.172, "formation_energy_ev_per_atom": -3.616, "static_dielectric_constant": 21.694, "refractive_index": 2.048, "tauc_gap_ev": 5.482, "bulk_modulus_gpa": 106.97, "shear_modulus_gpa": 44.411, "electronic_dielectric_constant": 4.068, "hse06_gap_between_levels_at_gamma_ev": 5.374, "failures": [], "structure_from_the_learned_potential": {"cubic_cell_side_angstrom": 10.987, "positions_angstrom": {"Al": [[3.608, 10.249, 1.769], [2.459, 6.94, 8.533], [4.853, 9.893, 4.589], [10.614, 1.884, 2.87], [1.518, 1.351, 4.563], [7.735, 8.535, 4.376], [8.107, 8.016, 8.706]], "La": [[8.009, 10.364, 1.847], [5.856, 7.687, 0.877], [1.964, 1.792, 8.983], [4.549, 4.685, 9.344], [2.466, 4.476, 6.333], [7.23, 5.223, 6.153], [9.137, 2.1, 10.887], [9.963, 3.051, 6.137], [0.447, 9.081, 3.511]], "O": [[7.602, 2.038, 4.928], [1.417, 1.987, 2.916], [6.95, 7.21, 7.558], [1.522, 7.3, 2.19], [7.296, 0.599, 10.695], [10.11, 0.087, 9.8], [0.628, 3.549, 7.938], [0.671, 4.18, 4.875], [5.999, 6.152, 10.246], [5.497, 6.473, 5.072], [1.836, 10.062, 1.784], [8.845, 6.68, 9.774], [5.2, 9.13, 8.372], [5.223, 0.646, 4.846], [8.682, 7.405, 5.282], [2.358, 8.662, 8.031], [6.591, 4.396, 3.342], [9.56, 4.056, 9.921], [6.884, 3.268, 10.913], [6.227, 0.867, 7.377], [4.845, 0.488, 9.818], [6.561, 1.352, 2.155], [1.821, 4.624, 1.668], [0.554, 7.107, 4.726], [9.811, 8.306, 8.144], [3.892, 6.37, 7.56], [1.905, 10.625, 4.571], [4.219, 3.36, 2.828], [3.136, 7.563, 10.14], [10.132, 6.057, 2.459], [7.483, 8.228, 2.645], [9.12, 0.932, 6.918], [4.38, 9.448, 0.395], [0.783, 0.45, 7.441], [3.378, 0.219, 7.643], [0.103, 9.266, 6.19], [4.622, 9.502, 2.957], [10.703, 1.477, 4.578], [8.493, 10.165, 4.239], [3.71, 3.052, 7.925], [7.986, 5.839, 1.086], [6.79, 4.349, 8.281], [1.873, 10.568, 9.989], [1.052, 1.796, 0.277], [8.944, 4.624, 4.683], [1.057, 6.405, 7.519], [2.175, 5.297, 9.528], [3.895, 2.983, 10.849], [10.125, 9.016, 1.142], [3.886, 0.993, 1.546], [9.586, 3.122, 2.164], [0.296, 6.435, 10.753], [2.604, 2.087, 5.68], [10.074, 0.575, 1.817], [2.886, 5.547, 4.293], [5.106, 3.399, 5.5], [6.355, 9.203, 5.322], [3.816, 9.081, 5.749], [7.947, 9.854, 7.681], [4.214, 6.181, 1.702], [9.633, 5.457, 7.315], [7.375, 8.9, 10.137]], "Zr": [[5.543, 1.694, 0.343], [0.493, 10.708, 0.414], [6.575, 10.543, 9.053], [0.965, 5.575, 3.467], [10.362, 7.246, 6.418], [7.547, 0.248, 5.871], [8.558, 4.723, 2.768], [9.661, 7.077, 0.716], [10.959, 5.216, 8.922], [4.643, 5.317, 3.46], [2.668, 2.718, 1.492], [4.48, 1.724, 6.632], [7.634, 5.011, 9.97], [3.576, 9.64, 9.511], [10.08, 10.371, 7.846], [5.166, 7.787, 6.727], [2.249, 6.381, 0.63], [2.064, 10.031, 6.563], [5.92, 2.405, 3.806]]}}, "structure_relaxed_by_dft": {"cubic_cell_side_angstrom": 10.981, "positions_angstrom": {"Al": [[3.605, 10.249, 1.768], [2.466, 6.935, 8.529], [4.855, 9.886, 4.583], [10.611, 1.885, 2.883], [1.529, 1.348, 4.567], [7.727, 8.524, 4.353], [8.101, 8.026, 8.692]], "La": [[8.012, 10.365, 1.829], [5.836, 7.699, 0.857], [1.945, 1.801, 8.981], [4.548, 4.672, 9.36], [2.484, 4.467, 6.323], [7.197, 5.188, 6.14], [9.157, 2.113, 10.894], [9.98, 3.043, 6.145], [0.427, 9.081, 3.524]], "O": [[7.587, 2.03, 4.922], [1.419, 1.982, 2.922], [6.956, 7.2, 7.548], [1.509, 7.301, 2.192], [7.298, 0.619, 10.693], [10.106, 0.106, 9.791], [0.628, 3.545, 7.931], [0.683, 4.155, 4.858], [5.994, 6.165, 10.226], [5.491, 6.474, 5.07], [1.835, 10.058, 1.791], [8.83, 6.689, 9.769], [5.217, 9.126, 8.371], [5.203, 0.644, 4.85], [8.676, 7.398, 5.257], [2.375, 8.65, 8.015], [6.581, 4.395, 3.361], [9.542, 4.048, 9.888], [6.849, 3.287, 10.913], [6.245, 0.864, 7.371], [4.852, 0.494, 9.807], [6.563, 1.347, 2.164], [1.806, 4.62, 1.667], [0.544, 7.094, 4.727], [9.814, 8.297, 8.146], [3.899, 6.352, 7.564], [1.919, 10.614, 4.566], [4.223, 3.369, 2.818], [3.114, 7.579, 10.138], [10.111, 6.058, 2.467], [7.483, 8.222, 2.616], [9.117, 0.927, 6.919], [4.375, 9.464, 0.385], [0.789, 0.448, 7.429], [3.386, 0.209, 7.648], [0.112, 9.252, 6.185], [4.631, 9.496, 2.946], [10.706, 1.456, 4.585], [8.513, 10.143, 4.224], [3.709, 3.048, 7.931], [7.979, 5.814, 1.075], [6.766, 4.345, 8.274], [1.87, 10.562, 9.989], [1.045, 1.808, 0.275], [8.943, 4.605, 4.694], [1.054, 6.408, 7.519], [2.173, 5.308, 9.523], [3.868, 2.966, 10.833], [10.13, 9.022, 1.14], [3.891, 0.998, 1.563], [9.59, 3.125, 2.173], [0.274, 6.412, 10.764], [2.607, 2.08, 5.694], [10.079, 0.578, 1.826], [2.879, 5.551, 4.28], [5.092, 3.396, 5.511], [6.363, 9.208, 5.312], [3.827, 9.077, 5.749], [7.949, 9.824, 7.679], [4.204, 6.191, 1.687], [9.619, 5.453, 7.313], [7.384, 8.905, 10.146]], "Zr": [[5.541, 1.701, 0.348], [0.489, 10.686, 0.419], [6.582, 10.549, 9.05], [0.96, 5.567, 3.46], [10.344, 7.231, 6.41], [7.556, 0.24, 5.852], [8.546, 4.719, 2.779], [9.632, 7.079, 0.715], [10.959, 5.219, 8.919], [4.64, 5.326, 3.449], [2.65, 2.717, 1.484], [4.49, 1.714, 6.657], [7.625, 5.011, 9.961], [3.573, 9.646, 9.488], [10.084, 10.362, 7.84], [5.167, 7.781, 6.734], [2.239, 6.384, 0.629], [2.067, 10.022, 6.552], [5.892, 2.398, 3.806]]}}, "run_times": ["melt and quench on the learned potential PET-MAD-S 1.6 (with VASP's single points, to correct its pressure), 6 runs (97 atoms): 8,035 to 8,326 s each on 4 vCPUs (AMD EPYC).", "r²SCAN+rVV10 relaxation in VASP, 6 runs (97 atoms): 254 to 1,280 s each on 16 vCPUs (AMD EPYC, Intel Xeon).", "r²SCAN response to a field in VASP, 4 runs (97 atoms): 1,460 to 4,452 s each on 16 vCPUs (AMD EPYC, Intel Xeon).", "r²SCAN+rVV10 force constants in VASP, 4 runs (97 atoms): 611 to 1,697 s each on 16 vCPUs (AMD EPYC, Intel Xeon).", "r²SCAN+rVV10 elastic constants in VASP, 6 runs (97 atoms): 1,027 to 2,046 s each on 16 vCPUs (AMD EPYC, Intel Xeon).", "HSE06 levels in VASP, 4 runs (97 atoms): 192 to 453 s each on 16 vCPUs (AMD EPYC, Intel Xeon).", "r²SCAN optical spectrum in VASP, 4 runs (97 atoms): 702 to 1,482 s each on 16 vCPUs (AMD EPYC)."]}